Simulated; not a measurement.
{"formula": "Cd4SeS3", "space_group": "Pmn2_1", "property": "point defect", "of": {"defect": "In on Cd's site", "site": ["Cd", "4b", 0.2439, 0.6624, 0.9828]}, "method": {"name": "r²SCAN+rVV10 supercell at one k-point, searched from several starting structures in PBEsol, corrected for its size, and set against HSE06's band edges", "program": "VASP 6.6.1, with our DFT code for the band edges and the permittivity, and pydefect 0.10.1 for the correction"}, "notes": ["Charges from +1 to −1 were calculated, in a supercell of 48 atoms whose images lie 9.9 Å apart. There, at one mean-value k-point, away from Γ, VASP relaxed 14 defect structures with PBEsol, and then, with r²SCAN+rVV10, the best at each charge that the defect held. A relaxation stops, often at its first step in the second functional, once it is predicted to gain under 4 meV more in the first or 8 meV in the second, and that gain is counted. One that runs out of steps may have up to 50 meV left. The size correction (after Kumagai and Oba) uses a static permittivity of 8.8 to 9.4 by axis. Of three sites it is on the one that is lowest at a charge of +1, by 0.02 and 0.03 eV in PBEsol. Its other charges were started only there, and on another site its levels may differ.", "Only the nearest neighbours are listed, so longer bonds may be left out.", "The remaining notes are on the crystal's structure and ground state.", "The gap in r²SCAN+rVV10 is typically 20 to 30% too narrow, by our tests."], "caution": "Some of these results are doubtful; see the notes after them.", "structure": {"cell": {"a": 8.371, "b": 7.25, "c": 6.812}, "sites": [["Cd", "2a", 0, 0.163, 0], ["Cd", "2a", 0, 0.8217, 0.4838], ["Cd", "4b", 0.2439, 0.6624, 0.9828], ["Se", "2a", 0, 0.1649, 0.6116], ["S", "2a", 0, 0.8295, 0.1113], ["S", "4b", 0.2491, 0.3342, 0.1104]], "relaxed_in": "r²SCAN+rVV10", "starting_structure": "a calculated one from the Alexandria database"}, "values": {"host_band_gap_eV": 2.04, "stable_charges": [1, 0], "transition_levels": [{"charges": "+1/0", "above_valence_band_eV": 2.02, "below_conduction_band_eV": 0.03, "kind": "shallow donor"}], "formation_energy_with_fermi_level_at_valence_band_top_eV": {"+1": -1.53, "0": 0.49}, "formation_energy_with_fermi_level_in_mid_gap_eV": -0.51, "growth_for_these_energies": {"favours_the_defect": "most", "chemical_potentials_from_elements_at_0_K_eV": {"In": 0.0, "Cd": -0.14}, "in_equilibrium_with": ["solid CdSe from the Materials Project", "solid InSe from the Materials Project"]}}, "ground_state": {"method": "r²SCAN+rVV10", "program": "our DFT code", "energy_above_hull_meV_per_atom": 2, "magnetic_order": "none"}, "notes_on_the_results": {"notes": ["Aligned by the mean electrostatic potential, HSE06's valence-band top lies 0.34 eV below r²SCAN+rVV10's, and its conduction-band bottom 0.26 eV above r²SCAN+rVV10's, whose gap is 1.45 eV with the supercell's settings. Unless it is said below, a deep level stays put while those edges move, so its depth changes by that edge's shift.", "The level (+1/0) is shallow: no deeper state of its electron was found by a search that began in PBEsol, and a hydrogen-like model with a calculated band mass of 0.15 free-electron masses binds it by roughly 0.025 eV.", "At a charge of +1, it has 3 S at 2.47 Å and 1 Se at 2.57 Å, where Cd had 3 S at 2.53 Å and 1 Se at 2.63 Å.", "These energies put the crystal 2 meV per atom above its competing phases of other formulas, which is within the functional's error, so it is taken as level with them, which narrows the chemical potentials' range or fixes them.", "With the Fermi level at the valence-band top, the formation energy is 3.47 eV at a charge of −1. By these runs that charge is never stable, and in a larger cell the defect may not keep it.", "With the Fermi level less than 1.53 eV above the valence-band top its energy is below zero, so it would form until it had pushed the Fermi level back."], "on_the_method": {"known_error": "Twenty donors' levels were 0.15 eV from measured ones on average, but the seven deeper than 0.1 eV were 0.4 off and the worst 1.4; formation energies were 0.5 eV off for Schottky and Frenkel pairs, nearly all in halides, and a like calculation of neutral oxygen vacancies was 0.8 eV off."}}, "run_times": {"this_property": ["Our DFT code, r²SCAN single point, 2 runs (16 atoms): 15 s (24 k-points) and 40 s (96 k-points) on 4 vCPUs (AMD EPYC).", "Our DFT code, r²SCAN single point with band energies (16 atoms, 24 k-points, bands at 72 k-points): 18 s on 16 vCPUs (AMD EPYC).", "Our DFT code, r²SCAN single point with band energies (16 atoms, 24 k-points, bands at 5 k-points): 21 s on 4 vCPUs (AMD EPYC).", "Our DFT code, HSE06 single point (16 atoms, 36 k-points): 2.8 min on 16 vCPUs (AMD EPYC).", "Our DFT code, r²SCAN single point with band energies (16 atoms, 54 k-points, bands at 4 k-points): 33 s on 4 vCPUs (Intel Xeon Platinum 8259CL).", "Our DFT code, r²SCAN DFPT Γ-point phonons, permittivity and Born charges with their ground state (16 atoms, 36 k-points, 100-point k-mesh for the density and further k-points of its own for the field's response): 7.2 min on 4 vCPUs (Intel Xeon 6975P-C).", "pydefect, finite-size charge corrections, 19 runs: 2 to 4 s each on 4 vCPUs, summing to 47 s.", "Its runs, timed or not, include those on the perfect crystal, and any on an element, but not those behind its hull of competing phases."]}}